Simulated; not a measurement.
{"formula": "NaBe2F5", "space_group": "C2", "property": "relaxed structure and formation energy", "method": {"name": "r²SCAN", "program": "dft", "known_error": "On oxides and halides in our tests, it missed measured formation enthalpies by 0.07 eV per atom and volumes by 1% on average. Its competing phases and elements may have used any of our builds. Put on one zero, their energies agreed within 0.13 meV per atom in nine of ten, but about one magnetic run in fifty ended in another state."}, "notes": ["The hull is built from a list of measured and predicted phases of these elements, in the same method. Most of those were relaxed by a learned potential and then loosely by DFT, which in a few left the potential's cell as it was.", "A label such as F1 counts that element's sites, in the structure's order.", "The formation energy is relative to bcc Na, hcp Be and F₂ molecules.", "The gap of a halide in r²SCAN is typically 25 to 35% too narrow, by our tests."], "structure": {"cell": {"a": 7.686, "b": 4.5, "c": 5.834, "beta": 104.38}, "sites": [["Na", "2a", 0, 0, 0], ["Be", "4c", 0.1804, 0.344, 0.5971], ["F", "2b", 0, 0.5116, 0.5], ["F", "4c", 0.1732, 0.0851, 0.4113], ["F", "4c", 0.2152, 0.2268, 0.8422]], "relaxed_in": "r²SCAN", "before_relaxation": {"source": "a guess, made by putting other elements into another crystal's structure, and relaxing or resizing it with learned potentials", "space_group": "P1", "cell": {"a": 4.406, "b": 4.419, "c": 5.761, "alpha": 91.09, "beta": 97.65, "gamma": 119.41}, "sites": [["Na", "1a", 0, 0, 0], ["Be", "1a", 0.3445, 0.5805, 0.6065], ["Be", "1a", 0.6495, 0.2324, 0.4137], ["F", "1a", 0.3442, 0.3162, 0.4191], ["F", "1a", 0.3895, 0.4816, 0.8493], ["F", "1a", 0.6258, 0.1034, 0.1678], ["F", "1a", 0.6405, 0.9653, 0.5947], ["F", "1a", 0.9923, 0.5787, 0.5206]]}}, "values": {"formation_energy_eV_per_atom": -3.357, "energy_above_hull_meV_per_atom": 37, "cohesive_energy_eV_per_atom": 4.99, "band_gap_eV": 7.73, "gap_is_direct": false, "least_direct_gap_eV": 7.77, "density_g_per_cm3": 2.31, "volume_Å3_per_atom": 12.22, "magnetic_order": "none", "dimensions_of_bonding": 3, "is_polar": true, "nearest_neighbours_Å": {"Be–F": 1.48, "Na–F": 2.32}, "neighbours": {"Na": "6 F (2 at 2.32, 2 at 2.47 and 2 at 2.48 Å)", "Be": "4 F at 1.48 to 1.58 Å [BeF₄ tetrahedron, angles 103 to 117°]", "F1": "2 Be at 1.56 Å (122° apart)", "F2": "2 Be at 1.57 and 1.58 Å (129° apart) and 1 Na at 2.47 Å", "F3": "1 Be at 1.48 Å and 2 Na at 2.32 and 2.48 Å"}, "shortest_distances_of_other_pairs_Å": {"Be–Be": 2.72, "Na–Be": 3.03}, "lowest_mixture_of_other_formulas": [{"formula": "NaBeF3", "space_group": "C2/c", "share_of_atoms": 0.625, "formation_energy_eV_per_atom": -3.33, "structure_is_by_analogy": true}, {"formula": "BeF2", "space_group": "P3_121", "share_of_atoms": 0.375, "formation_energy_eV_per_atom": -3.503, "structure_is_from": "the Materials Project"}], "energy_above_that_mixture_meV_per_atom": 37}, "notes_on_the_results": {"notes": ["DFT reaches this structure both by itself and after a learned potential has taken the relaxation's first steps. No distortion of lower symmetry was looked for, except any that an order of spins or orbitals brings, so the crystal may be unstable against one.", "The crystal's relaxation began in space group P1 with 8 atoms in the primitive cell, and ended within 0.03 Å of the higher symmetry of space group C2.", "Through its 6 F, Na shares edges with 2 Be, and corners with 4 Na (Na–F–Na 136°) and 4 Be. Through its 4 F, Be shares an edge with 1 Na, and corners with 2 Na and 3 Be (Be–F–Be 122 to 129°).", "No other structure of this formula was found to lie lower.", "No moments survive from a start with parallel spins.", "The band gap is indirect, from the zone-boundary point k = (1, 0, 0) to Γ. The least direct gap lies at Γ. Here k is in the reciprocal axes of the conventional cell."]}, "run_times": {"relaxation_and_ground_state": ["The learned potential PET-MAD, first guess at the structure, which DFT may not use (8 atoms): 16 s on 4 vCPUs (AMD EPYC).", "r²SCAN single point, 2 runs (8 atoms, spin-polarised): 13 s (100 k-points) and 19 s (90 k-points) on 4 vCPUs (Intel Xeon).", "r²SCAN relaxation, 2 runs (8 atoms): 12 s (75 k-points, 6 steps) and 25 s (90 k-points, 7 steps) on 4 vCPUs (Intel Xeon).", "r²SCAN relaxation (8 atoms, 432 k-points, 2 steps): 12 s on 16 vCPUs (Intel Xeon).", "r²SCAN single point with band energies (8 atoms, 90 k-points, bands at 320 k-points): 9 s on 16 vCPUs (Intel Xeon).", "r²SCAN single point with band energies (8 atoms, 90 k-points, bands at 29 k-points): 12 s on 4 vCPUs (Intel Xeon).", "Together these used 12 vCPU-minutes."]}}